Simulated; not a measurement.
{"formula": "ZnS", "space_group": "R3m", "property": "point defect", "of": {"defect": "interstitial H"}, "method": {"name": "HSE06 supercell at one k-point, with the atoms held where r²SCAN left them after a search in PBEsol, and corrected for its size", "program": "VASP 6.6.1, with our DFT code for the band gap and the permittivities, and pydefect 0.10.1 for the correction", "known_error": "Hydrogen's levels were 0.09 eV from measured ones on average in eight semiconductors, though in wide gaps it came out deep where a shallow state is also seen."}, "notes": ["Charges from +1 to −1 were calculated, in a supercell of 70 atoms whose images lie 10.1 Å apart. There, at one k-point, VASP relaxed 13 defect structures with PBEsol, and then, with r²SCAN, the best at each charge that the defect held. A relaxation stops, often at its first step in the second functional, once it is predicted to gain under 4 meV more in the first or 8 meV in the second, and that gain is counted. One that runs out of steps may have up to 50 meV left. The size correction (after Kumagai and Oba) uses a static permittivity of 8.3 to 8.7 by axis.", "Only a few of its possible places were calculated, so a lower one may have been missed. Only the nearest neighbours are listed, so longer bonds may be left out.", "The remaining notes are on the crystal's structure and ground state.", "The gap in r²SCAN is typically 20 to 30% too narrow, by our tests."], "caution": "Some of these results are doubtful; see the notes after them.", "structure": {"cell": {"a": 3.807, "c": 46.802}, "sites": [["Zn", "3a", 0, 0, 0], ["Zn", "3a", 0, 0, 0.1334], ["Zn", "3a", 0, 0, 0.2667], ["Zn", "3a", 0, 0, 0.4001], ["Zn", "3a", 0, 0, 0.5335], ["S", "3a", 0, 0, 0.0499], ["S", "3a", 0, 0, 0.1833], ["S", "3a", 0, 0, 0.3166], ["S", "3a", 0, 0, 0.45], ["S", "3a", 0, 0, 0.5834]], "relaxed_in": "r²SCAN", "starting_structure": "a measured one from the Crystallography Open Database"}, "values": {"host_band_gap_eV": 3.42, "stable_charges": [1, -1], "transition_levels": [{"charges": "+1/-1", "above_valence_band_eV": 2.2, "below_conduction_band_eV": 1.22}]}, "ground_state": {"method": "r²SCAN", "program": "our DFT code", "energy_above_hull_meV_per_atom": 0, "magnetic_order": "none"}, "notes_on_the_results": {"notes": ["VASP then ran HSE06 on three of the defect's structures and on the perfect cell, with the atoms held. Those are the states that were stable in r²SCAN or might become so, and the hybrid hasn't tested any other charge. The valence-band top is the perfect cell's highest level, moved by r²SCAN's step from its k-point to the true top, and the gap of 3.4 eV is HSE06's by our DFT code.", "As the Fermi level rises through the gap, the defect's charge goes from +1 to −1. (+1/−1) lies 2.20 eV above the valence-band top and 1.22 eV below the conduction-band bottom. It takes more than one electron at once (negative U), and there the charge 0 lies 0.47 eV higher.", "Counting from the valence-band top, the study from r²SCAN's energies, in the same gap, has (+1/−1) at 2.13 eV.", "At a charge of +1, it has 1 S at 1.35 Å, and one Zn atom has moved 0.8 Å away from it. At a charge of −1, it has 3 Zn at 1.88 to 1.93 Å.", "HSE06 often makes so wide a gap too narrow, by a few tenths of an eV or, in the widest, by over 2 eV, so levels may lie further from one edge or both than is given, and one just inside the true gap may be missed.", "Another form of this crystal is 2 meV per atom lower, so this one may be unstable to a distortion that this supercell can't hold."]}, "run_times": {"this_property": ["Our DFT code, r²SCAN single point (10 atoms, 64 k-points): 6 s on 4 vCPUs (Intel Xeon).", "Our DFT code, HSE06 single point (10 atoms, 64 k-points): 31 s on 16 vCPUs (Intel Xeon).", "Our DFT code, r²SCAN single point with band energies (10 atoms, 121 k-points, bands at 4 k-points): 17 s on 4 vCPUs (Intel Xeon).", "Our DFT code, r²SCAN DFPT Γ-point phonons, permittivity and Born charges with their ground state (10 atoms, 100 k-points, 240-point k-mesh for the field's response in a reduced basis): 8.2 min on 16 vCPUs (Intel Xeon).", "pydefect, finite-size charge corrections, 15 runs: 2 to 3 s each on 4 vCPUs (AMD EPYC), summing to 32 s.", "Its runs, timed or not, include those on the perfect crystal, and the semilocal search for the defect's structures."]}}